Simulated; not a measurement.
{"formula": "SrSnSe2", "space_group": "Cm", "property": "refractive index and optical absorption", "method": {"name": "r²SCAN+rVV10 by independent particles, moved to HSE06's gap, without excitons, local fields, phonons or spin–orbit coupling", "program": "dft", "known_error": "In our tests on 54 crystals with direct gaps over 1.2 eV, it missed the refractive index measured below the gap by 3% on average, while Abbe numbers were about a quarter too high, and absorption near the edge was often only half the measured."}, "notes": ["Coordinates of k are in the reciprocal axes of the conventional cell."], "caution": "The crystal's structure or ground state is in some doubt; see the notes after the results.", "values": {"refractive_index_at_long_wavelengths": 3.45, "electronic_permittivity": 11.9, "refractive_index_at_589_nm": 3.87, "refractive_index_at_589_nm_by_polarisation": {"along b": 3.88, "at 20° from c": 3.84, "at 19° from a": 3.98}, "birefringence_at_long_wavelengths": 0.599, "birefringence_at_589_nm": 0.147, "abbe_number": null, "onset_of_direct_absorption_at_1_per_μm_eV": 0.75, "onset_above_band_gap_eV": 0.05, "onset_of_direct_absorption_at_10_per_μm_eV": 1.52, "direct_absorption_at_589_nm_per_μm": 30, "efficiency_of_an_ideal_solar_cell_0.5_μm_thick_by_direct_absorption_percent": 22.2}, "structure": {"cell": {"a": 6.189, "b": 6.137, "c": 6.192, "beta": 89.62}, "sites": [["Sr", "2a", 0, 0, 0], ["Sn", "2a", 0.4827, 0, 0.5201], ["Se", "2a", 0.0305, 0, 0.5023], ["Se", "2a", 0.4986, 0, 0.9703]], "relaxed_in": "r²SCAN+rVV10", "starting_structure": "a calculated one from the Alexandria database"}, "ground_state": {"method": "r²SCAN+rVV10", "program": "dft", "energy_above_hull_meV_per_atom": 18, "magnetic_order": "none"}, "notes_on_the_results": {"notes": ["Every transition is moved up by 0.15 eV, which makes the least direct gap 0.70 eV, as in HSE06. That is also its band gap.", "The transition across r²SCAN+rVV10's least direct gap, at the zone-boundary point k = (0.5, 0.5, 0.5), is allowed: its Kane energy 2|p|²/m is 2.01 eV, as a mean over polarisations.", "Some polarisation reaches 1 per μm at 0.71 eV, and at 1.15 eV all of them do, a spread of 0.44 eV. The first polarisation lies along b and the last at 6° from c, 90° apart.", "Up to 8 eV, the mean ε₂, smoothed, has peaks of 13 at 2.6 eV and 7.5 at 5.2 eV.", "Light of 589 nm lies above the direct gap, so the index there is the real part of a complex one, which we haven't tested and which can change fast with the wavelength. The mean index doesn't rise from 656 nm to 486, where it is 3.91 and 3.46, so it has no Abbe number.", "Sunlight (AM1.5G) offers 60.7 mA/cm² above the band gap of 0.70 eV, of which a film 500 nm thick on a mirror, with no reflection at its front, absorbs 57.1. With only the radiative loss of a perfect absorber with that gap, a film's efficiency would be 22.2%.", "The onsets share the error of HSE06's gap. In our tests on 27 semiconductors to which it gave under 1 eV, HSE06 missed the measured gap by 0.2 eV on average.", "The remaining notes are on the crystal's structure and ground state.", "At its size, the gap in r²SCAN+rVV10 is typically 20 to 40% too narrow, by our tests, and can be under half the real one."]}, "run_times": {"this_property": ["HSE06 single point with band energies (4 atoms, 108 k-points, bands at 1 k-point): 17 s on 16 vCPUs (AMD EPYC).", "r²SCAN+rVV10 single point with independent-particle optics, 2 runs (4 atoms, 256 k-points): 20 s (1 k-point for the optics, 13 empty bands) and 4.8 min (27 empty bands) on 4 vCPUs (AMD EPYC).", "Together these used 25 vCPU-minutes."]}}